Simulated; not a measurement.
{"formula": "TaNbIr2Sn2", "space_group": "Pm", "property": "orbital make-up of the electronic states", "method": {"name": "r²SCAN, with Löwdin's projections of the states", "program": "our DFT code", "known_error": "In our tests on 61 crystals, our DFT code and VASP agreed within 0.05 eV on a centre and 1 point on a share nine times in ten, but another choice of orbitals often changes a share by 10 to 60% of itself, and typically moves a centre by 0.1 eV, or by 0.3 for an early metal's d and 0.7 for a metal's p."}, "notes": ["Our DFT code projects the states on free atoms' orbitals, made orthogonal by Löwdin's method, and our own script averages over energy, so counts and shares are approximate.", "A shell's centre is the mean energy of the middle 80% of its filled states, over all its element's atoms, and its marks are the means around their 10% and 90% points. Its count includes its share of the bonds, so a formally empty shell has one too.", "Energies are from the valence-band top, and states are counted down to −12 eV, or −17 for Ta 5d, Nb 4d, Sn 5s and Sn 5p. A shell may have gaps between its marks, so its centre is a mean and needn't be a level. Weight in a distant band can pull a mark far out, and the centre too.", "The shares of the highest filled and the lowest empty state are means over any states that are degenerate with them. Those within 0.3 eV can differ, since a flatter band nearby can outweigh that state.", "The rest of the states lies in shells that aren't named, such as most elements' outer s, or in no orbital, as between the atoms. Most metals' empty p shells aren't projected on, so their neighbours' counts and shares take in part of that weight.", "These states are calculated without spin–orbit coupling, which would split Ir 5d, Sn 5p and Ta 5d.", "The remaining notes are on the crystal's structure and ground state.", "In an intermetallic compound, boride, carbide or silicide of a transition metal, the gap in r²SCAN can be too wide as well as too narrow."], "values": {"filled_shells": {"Ta 5d": {"electrons_per_atom": 3.8, "centre_eV": -2.14, "lower_mark_eV": -5.2, "upper_mark_eV": -0.4}, "Nb 4d": {"electrons_per_atom": 4.1, "centre_eV": -2.04, "lower_mark_eV": -5.1, "upper_mark_eV": -0.4}, "Ir 5d": {"electrons_per_atom": 8.0, "centre_eV": -3.0, "lower_mark_eV": -4.5, "upper_mark_eV": -1.4}, "Sn 5s": {"electrons_per_atom": 1.3, "centre_eV": -7.78, "lower_mark_eV": -9.1, "upper_mark_eV": -3.0}, "Sn 5p": {"electrons_per_atom": 2.9, "centre_eV": -2.91, "lower_mark_eV": -5.3, "upper_mark_eV": -0.5}}, "shares_within_0.3_eV_of_the_valence_band_top_percent": {"Ir 5d": 28, "Sn 5p": 23, "Ta 5d": 22, "Nb 4d": 20, "the rest": 7}, "shares_within_0.3_eV_of_the_conduction_band_bottom_percent": {"Nb 4d": 58, "Ta 5d": 33, "Sn 5p": 4, "Ir 5d": 2, "the rest": 2}, "shares_of_the_highest_filled_state_percent": {"Ir 5d": 38, "Ta 5d": 21, "Nb 4d": 19, "Sn 5p": 14, "the rest": 8}, "shares_of_the_lowest_empty_state_percent": {"Nb 4d": 69, "Ta 5d": 29, "the rest": 2}}, "structure": {"cell": {"a": 8.766, "b": 4.383, "c": 13.148, "beta": 109.47}, "sites": [["Ta", "1a", 0, 0, 0], ["Ta", "1a", 0.2498, 0, 0.5], ["Ta", "1a", 0.5, 0, 0.0002], ["Ta", "1b", 0.125, 0.5, 0.75], ["Nb", "1a", 0.7501, 0, 0.5003], ["Nb", "1b", 0.375, 0.5, 0.2502], ["Nb", "1b", 0.625, 0.5, 0.7503], ["Nb", "1b", 0.875, 0.5, 0.25], ["Ir", "1a", 0.1876, 0, 0.875], ["Ir", "1a", 0.4368, 0, 0.3756], ["Ir", "1a", 0.6878, 0, 0.876], ["Ir", "1a", 0.9386, 0, 0.3754], ["Ir", "1b", 0.0621, 0.5, 0.1242], ["Ir", "1b", 0.3114, 0.5, 0.6248], ["Ir", "1b", 0.562, 0.5, 0.1243], ["Ir", "1b", 0.8138, 0.5, 0.6257], ["Sn", "1a", 0.1249, 0, 0.2498], ["Sn", "1a", 0.3752, 0, 0.7501], ["Sn", "1a", 0.625, 0, 0.2502], ["Sn", "1a", 0.875, 0, 0.7504], ["Sn", "1b", 0.25, 0.5, -0.0001], ["Sn", "1b", 0.5003, 0.5, 0.5005], ["Sn", "1b", 0.75, 0.5, 0.0002], ["Sn", "1b", 0.9998, 0.5, 0.5]], "relaxed_in": "r²SCAN", "starting_structure": "a calculated one from the Open Quantum Materials Database"}, "ground_state": {"method": "r²SCAN", "program": "our DFT code", "energy_above_hull_meV_per_atom": 0, "magnetic_order": "none"}, "run_times": {"this_property": ["Our DFT code, r²SCAN single point with density of states (24 atoms, 84 k-points, 455-point k-mesh for the density of states): 2.3 min on 16 vCPUs (AMD EPYC)."]}}